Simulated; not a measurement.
{"formula": "BaGe3", "space_group": "P6_3/mmc", "property": "barrier to an atom's migration", "of": {"atom": "Ge", "mechanism": "vacancy", "path": "the easiest that leads in all three directions"}, "method": {"name": "r²SCAN in a supercell, on paths from nudged elastic bands in the learned potential PET-MAD", "program": "The DFT code, with UPET 0.3.1 and ASE 3.30 for the paths", "known_error": ""}, "notes": ["The barrier is the least energy, above the lowest form of one isolated vacancy, at which the hops that were found join into one network in three directions. The energy to make the vacancy, its binding to other defects, and zero-point motion are left out.", "The supercell has 48 atoms and repeats every 11.9 Å, with the crystal's lattice held. The vacancy is neutral, since the crystal is a metal.", "The potential's own figures and the size corrections come from structures that the learned potential PET-MAD relaxed and DFT didn't. The potential was trained on r²SCAN.", "Each energy has its own size correction, for the strain between the defect and its periodic copies, which the potential finds in a cell of 288 atoms.", "The search follows a limited number of forms and hops, and can miss a lower path.", "Fixed settings of the search for hops, unless a run says otherwise: BFGS relaxes the defect's forms to 0.015 eV/Å or for 150 steps, whichever comes first. Each hop is first relaxed halfway along, in up to 5 of the roomiest ways past the atoms in between. Only hops that may bear on a barrier, and a few more, get a band, by one of those ways. Another way gets one only if its middle lies below that band's top, so a lower way can be missed. A band starts with 5 to 9 images between its ends, and has springs of 1 eV/Å² and the improved tangent. FIRE moves it to 0.3 eV/Å or for 25 steps, and then, with its top image climbing and looser limits for the others, to 0.04 eV/Å or for 80 steps. A band that passes a resting place is split there. A top image that hasn't settled is then moved on its own, by BFGS. A hop is given up if its ends relax to other places, if over 0.12 eV/Å is left on its top image, or if an atom jumps over 2.2 Å between images. In a larger cell BFGS relaxes each form and saddle to 0.01 eV/Å or for 110 steps, with a saddle kept from moving along its unstable mode, or along its band if none is found. It counts as lost there if its fastest atom's distance to one of its 4 nearest neighbours changes by over 0.3 Å. Any band still running 120 minutes into the search is stopped, and so is any relaxation at 180 minutes.", "Fixed settings of the denser bands in PET-MAD: up to 12 hops that still have no saddle, and may decide the easiest path or the barrier that was asked for, get such bands from two starts, and keep the lower. Those have 7 to 35 images between their ends, whatever number the run has set, and springs of 5 eV/Å². FIRE moves them whole for up to 250 steps, and only then do their top images climb, by BFGS. They are given up 220 minutes into the search, and in this potential the search's other two limits on time are 180 minutes longer than usual.", "Fixed settings of DFT's correction of a hop: it takes up to 10 quasi-Newton steps, which start from the potential's force constants and move no atom over 0.2 Å. They end once the next is predicted to change the energy by under 0.02 eV, or 0.06 after the last that is allowed, and that change is added. A saddle whose first forces reach 0.15 eV/Å (rms) is also tested by a step off it, if any step is left."], "caution": "Some of these results are doubtful; see the notes after them.", "values": {"barrier_in_all_three_directions_eV": 1.52, "hops_calculated_in_DFT": [{"between": "two Ge sites", "length_Å": 4.27, "direction": "along a", "saddle_above_the_lowest_form_eV": 1.52}], "neighbours_of_the_moving_atom": {"at_the_limiting_saddle": "1 Ge at 2.36 Å and 2 Ba at 3.15 to 3.18 Å", "nearest_other_atom_there": "Ba at 3.85 Å", "nearest_Ge_there_had_they_not_moved": "2.49 Å", "nearest_Ge_when_it_is_on_its_lattice_site": "6 at 2.58 to 2.97 Å"}, "size_correction_in_the_barrier_eV": 0.11, "by_the_learned_potential_alone": {"barrier_in_all_three_directions_eV": 1.36, "energies_along_the_limiting_hop_without_size_correction_eV": [0.09, 0.14, 0.73, 1.01, 1.17, 1.24, 1.21, 1.12, 0.95, 0.29, 0.01], "limiting_hop_bows_by_Å": 1.3}}, "structure": {"cell": {"a": 6.849, "c": 5.131}, "sites": [["Ba", "2c", "1/3", "2/3", 0.25], ["Ge", "6h", 0.8746, 0.7492, 0.25]], "relaxed_in": "r²SCAN", "starting_structure": "a calculated one from the Materials Project"}, "ground_state": {"method": "r²SCAN", "program": "dft", "energy_above_hull_meV_per_atom": 83, "magnetic_order": "none"}, "notes_on_the_results": {"notes": ["In PET-MAD the perfect supercell is slightly unstable: relaxed from small random shifts, its atoms end up to 0.22 Å from their sites, and its energy falls by 1.4 meV per atom, or 0.07 eV in all. The hops are those of the distorted supercell, with one of each kind standing for the rest, though sites that should be alike differ by 0.09 eV.", "The path also needs 1 other kind of hop, with a lower saddle, which this calculation left to the potential. Only hops between Ge's own sites were tried, though in an alloy a path through another element's may be lower.", "On the potential's vacancy and saddle, r²SCAN found forces of 0.11 eV/Å (rms). Relaxing them in r²SCAN moved atoms by up to 0.16 Å. That took 1 step for the vacancy and 1 step for the saddle.", "Of 6 candidate hops, the potential has a finished band for 5. With no correction for the cell's size, it has the limiting hop's top at 1.24 eV. The lowest hops that this calculation left to the potential are one of 2.97 Å, with its top at 0.53 eV; one of 2.58 Å along a, at 0.57 eV; one of 3.93 Å along ⟨1 −1 2⟩, at 1.42 eV. Those with no finished band include one of 5.20 Å along ⟨2 −1 2⟩, whose roughly relaxed middle lies at 2.05 eV.", "The easiest path, which crosses the crystal along c, takes 0.21 eV without a size correction, by a calculation that rests partly on structures which only the potential relaxed.", "In the supercell the potential has 0.53 eV for the saddle that limits its own easiest path, and on the same structures, with no atom moved, a second potential, PET-OMat, has 0.25 eV.", "The remaining notes are on the crystal's structure and ground state.", "Learned potentials relaxed some other structures of this formula and put them higher, and DFT didn't calculate them, so one may still be lower."]}, "run_times": {"this_property": ["The learned potential PET-MAD, relaxations and nudged elastic bands for a vacancy's hops, then single points of the smaller cell in PET-OMat (47 atoms, at least 5 paths, minima and saddles relaxed again with 287 atoms): 4.0 min on 16 vCPUs (Intel Xeon).", "The learned potential PET-MAD, finite-difference Hessian to precondition DFT's steps, 2 runs (47 atoms): 44 to 45 s each on 4 vCPUs (Intel Xeon).", "r²SCAN single point, 4 runs (47 atoms, 4×4×4 k-mesh): 76 s to 6.2 min each on 16 vCPUs, summing to 13 min.", "Together these used 4.6 vCPU-hours."]}}